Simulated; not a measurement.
{"material": "amorphous Ga₂O₃", "defect": "interstitial O", "method": "These results are calculated by density functional theory, in the hybrid HSE06 unless a key names another functional. The film is modelled by 6 periodic cells, with no surface, which were chosen from 8 for a low energy and a wide gap. First the learned potential PET-MAD-S 1.6 quenched them from the melt at about 50 K/ps, with springs to keep hot anions from pairing. r²SCAN then aged each by keeping whichever of over 100 local disturbances lowered it, and r²SCAN+rVV10 relaxed it to zero stress. Plain r²SCAN then relaxed its atoms once more. Each site is a random hollow of a cell. The film only relaxes about the defect, and isn't melted or annealed with it. The search can move the defect by a bond or more, and to another place at each charge. Our plane-wave PAW DFT code relaxed each charge at fixed volume and spin, first in r²SCAN (500 eV) from distorted starts and from the neighbouring charges' structures, and then in HSE06 (450 eV) from the best of those, at the k-point (¼, ¼, ¼), with Γ too for the band edges. Spin–orbit coupling and zero-point motion are left out. Charged cells have Kumagai and Oba's correction, and vertical levels that of Gake et al., both in our own code, with the film's dielectric constants from perturbation theory in r²SCAN, at Γ in one to three of its cells.", "known_error": "In our tests, mostly on vacancies, H and main-group guests in oxides and nitrides, a site's thermodynamic level in HSE06 moved by 0.05 eV in VASP at the same structures (root mean square), by 0.2 in a cell four times as large, and by 0.2 with 60% more starts, which moved a mean of six sites by 0.1. Most hardly moved, and a few by 1 eV or more. Those starts moved HSE06's vertical levels by 0.4 eV, and formation energies in both HSE06 and r²SCAN by 0.2, apart from two sites in Si₃N₄. Where we compared them, HSE06's gaps of such cells lay from about 1.5 eV under measured ones (SiO₂ and AlN) to about 1 over (Nb₂O₅), so whether a level near an edge is in a real film's gap isn't settled.", "check_against_measurements": "In HSE06, eleven vertical levels in amorphous oxides were 0.9 eV from measured absorption, photoemission and detrapping energies (root mean square), which misses our bar of 0.6, though an absorption also has the attraction that these leave out. The error in a change was 1.2 eV, against 2.1 for predicting none. HSE06's thermodynamic levels in two silicate glasses failed against redox potentials in melts: under 80% of pairs were in order, and changes were worse than predicting none. A melt compensates each charge and these cells don't, and the errors follow the defect's charge, by about 1 eV for each unit.", "definitions": "A level is the Fermi level at which two relaxed charges are equal in energy, whatever barrier lies between them. A vertical level keeps the atoms of its first charge, and has no attraction between electron and hole. Each method's edges are its own highest filled and lowest empty levels of the same cell with nothing added. They can be tail states, and they and the film's own traps can lie on the miscoordinated atoms that a fast quench leaves. U is the level at which a charge gains an electron less that at which it loses one. It is given only at sites where every carrier is on or beside the defect, so its mean needn't be the difference of the mean levels. A carrier counts as spread if under about half of it lies in a sphere of 15 atoms' volume. So small a cell can't hold a shallow, hydrogen-like state. A state with no unpaired electron is spin-restricted. Each method has its own state of each charge, which is the lowest that it found, except that one with a spread carrier has to be 0.7 eV lower to count, and one with a carrier trapped elsewhere 0.5 eV. Charges that weren't tried can be lower, as the film itself can trap further carriers. A bond is any contact within 0.45 Å of the covalent radii's sum that no third atom bridges at over 80°. Formation energies have the Fermi level at the method's own valence edge, and exchange atoms with O₂ molecules. They leave out what the glass itself gained, where undoing the defect shows a gain.", "charges_tried": ["+1", "0", "−1", "−2"], "sites": 6, "levels": [{"charges": "+1/0", "above_valence_edge_in_hse06_ev": {"mean": 1.51, "standard_deviation": 0.49, "sites": 6}, "below_conduction_edge_in_hse06_ev": {"mean": 2.24, "standard_deviation": 0.46, "sites": 6}, "above_valence_edge_by_site_in_hse06_ev": [2.18, 1.64, 1.2, 1.0, 1.1, 1.96], "above_valence_edge_in_r2scan_ev": {"mean": 0.66, "standard_deviation": 0.42, "sites": 6}}, {"charges": "0/−1", "above_valence_edge_in_hse06_ev": {"mean": 2.61, "standard_deviation": 0.36, "sites": 6}, "below_conduction_edge_in_hse06_ev": {"mean": 1.14, "standard_deviation": 0.3, "sites": 6}, "above_valence_edge_by_site_in_hse06_ev": [3.27, 2.23, 2.68, 2.51, 2.61, 2.35], "above_valence_edge_in_r2scan_ev": {"mean": 1.49, "standard_deviation": 0.34, "sites": 6}, "notes_on_hse06": ["At 1 of the 6 sites neither charge is the lowest anywhere in the gap."]}, {"charges": "−1/−2", "above_valence_edge_in_hse06_ev": {"mean": 1.92, "standard_deviation": 0.29, "sites": 6}, "below_conduction_edge_in_hse06_ev": {"mean": 1.83, "standard_deviation": 0.25, "sites": 6}, "above_valence_edge_by_site_in_hse06_ev": [2.37, 1.7, 1.89, 2.07, 1.99, 1.53], "above_valence_edge_in_r2scan_ev": {"mean": 1.14, "standard_deviation": 0.3, "sites": 6}}, {"charges": "0/−2", "above_valence_edge_in_hse06_ev": {"mean": 2.27, "standard_deviation": 0.32, "sites": 6}, "below_conduction_edge_in_hse06_ev": {"mean": 1.48, "standard_deviation": 0.26, "sites": 6}, "above_valence_edge_by_site_in_hse06_ev": [2.82, 1.97, 2.29, 2.29, 2.3, 1.94], "above_valence_edge_in_r2scan_ev": {"mean": 1.31, "standard_deviation": 0.31, "sites": 6}}, {"charges": "+1/−2", "above_valence_edge_in_hse06_ev": {"mean": 2.02, "standard_deviation": 0.29, "sites": 6}, "below_conduction_edge_in_hse06_ev": {"mean": 1.73, "standard_deviation": 0.24, "sites": 6}, "above_valence_edge_by_site_in_hse06_ev": [2.61, 1.86, 1.92, 1.86, 1.9, 1.95], "above_valence_edge_in_r2scan_ev": {"mean": 1.1, "standard_deviation": 0.27, "sites": 6}}], "vertical_levels": [{"from_charge": "+1", "to_charge": "0", "above_valence_edge_in_hse06_ev": {"mean": 3.52, "standard_deviation": 0.61, "sites": 6}, "below_conduction_edge_in_hse06_ev": {"mean": 0.23, "standard_deviation": 0.59, "sites": 6}, "above_valence_edge_by_site_in_hse06_ev": [4.17, 3.35, 3.26, 2.93, 3.03, 4.38], "notes_on_hse06": ["At 2 of the 6 sites it lies within the conduction band."]}, {"from_charge": "0", "to_charge": "+1", "above_valence_edge_in_hse06_ev": {"mean": 0.02, "standard_deviation": 0.24, "sites": 3}, "below_conduction_edge_in_hse06_ev": {"mean": 3.74, "standard_deviation": 0.15, "sites": 3}, "above_valence_edge_by_site_in_hse06_ev": [0.28, -0.04, null, null, null, -0.18], "notes_on_hse06": ["At 2 of the 6 sites it lies within the valence band.", "At 3 of the 6 sites there is no value, as a carrier lay away from the defect, the orbital nearest the gap wasn't the defect's, the changed state wasn't found on it, or a calculation failed. The mean leaves such sites out."]}, {"from_charge": "−1", "to_charge": "0", "above_valence_edge_in_hse06_ev": {"mean": -0.12, "sites": 1}, "below_conduction_edge_in_hse06_ev": {"mean": 3.84, "sites": 1}, "above_valence_edge_by_site_in_hse06_ev": [null, -0.12, null, null, null, null], "notes_on_hse06": ["At 5 of the 6 sites there is no value, as a carrier lay away from the defect, the orbital nearest the gap wasn't the defect's, the changed state wasn't found on it, or a calculation failed. The mean leaves such sites out.", "At 1 of the 6 sites it lies within the valence band."]}, {"from_charge": "−1", "to_charge": "−2", "above_valence_edge_in_hse06_ev": {"mean": 3.97, "standard_deviation": 0.18, "sites": 6}, "below_conduction_edge_in_hse06_ev": {"mean": -0.23, "standard_deviation": 0.16, "sites": 6}, "above_valence_edge_by_site_in_hse06_ev": [4.24, 3.72, 3.97, 4.11, 3.86, 3.95], "notes_on_hse06": ["At all 6 sites it lies within the conduction band."]}, {"from_charge": "−2", "to_charge": "−1", "above_valence_edge_in_hse06_ev": {"mean": 0.44, "standard_deviation": 0.11, "sites": 6}, "below_conduction_edge_in_hse06_ev": {"mean": 3.31, "standard_deviation": 0.09, "sites": 6}, "above_valence_edge_by_site_in_hse06_ev": [0.5, 0.39, 0.52, 0.46, 0.53, 0.25]}], "u_by_charge_in_hse06_ev": {"0": {"mean": 1.1, "standard_deviation": 0.5, "sites": 6}, "−1": {"mean": -0.69, "standard_deviation": 0.18, "sites": 6}}, "states_in_hse06": [{"charge": "+1", "sites_by_where_its_carriers_lie": {"on or beside the defect": 6}, "sites_where_it_is_the_lowest_of_the_charges_tried_somewhere_in_the_gap": 6, "sites_by_unpaired_electrons": {"1": 6}, "sites_by_element_with_most_spin": {"O": 6}, "sites_with_a_new_bond_between_anions": {"O–O": 6}, "formation_energy_in_hse06_ev": {"mean": -0.47, "standard_deviation": 0.64, "sites": 6}, "formation_energy_in_r2scan_ev": {"mean": 0.22, "standard_deviation": 0.57, "sites": 6}}, {"charge": "0", "sites_by_where_its_carriers_lie": {"on or beside the defect": 6}, "sites_where_it_is_the_lowest_of_the_charges_tried_somewhere_in_the_gap": 5, "sites_by_unpaired_electrons": {"0": 6}, "sites_with_a_new_bond_between_anions": {"O–O": 6}, "formation_energy_in_hse06_ev": {"mean": 1.04, "standard_deviation": 0.34, "sites": 6}, "formation_energy_in_r2scan_ev": {"mean": 0.88, "standard_deviation": 0.33, "sites": 6}}, {"charge": "−1", "sites_by_where_its_carriers_lie": {"on or beside the defect": 6}, "sites_where_it_is_the_lowest_of_the_charges_tried_somewhere_in_the_gap": 0, "sites_by_unpaired_electrons": {"1": 6}, "sites_by_element_with_most_spin": {"O": 6}, "formation_energy_in_hse06_ev": {"mean": 3.65, "standard_deviation": 0.25, "sites": 6}, "formation_energy_in_r2scan_ev": {"mean": 2.37, "standard_deviation": 0.24, "sites": 6}}, {"charge": "−2", "sites_where_it_is_the_lowest_of_the_charges_tried_somewhere_in_the_gap": 6, "sites_by_unpaired_electrons": {"0": 6}, "formation_energy_in_hse06_ev": {"mean": 5.58, "standard_deviation": 0.39, "sites": 6}, "formation_energy_in_r2scan_ev": {"mean": 3.51, "standard_deviation": 0.4, "sites": 6}}], "film": {"cells": 6, "atoms_in_a_cell": {"Ga": 42, "O": 63}, "atoms_of_all_its_cells_by_number_of_bonds_in_r2scan": {"Ga": {"4": 111, "5": 120, "6": 21}, "O": {"2": 10, "3": 322, "4": 46}}, "density_in_r2scan_rvv10_g_per_cm3": 5.35, "static_dielectric_constant_in_r2scan": 11.3, "electronic_dielectric_constant_in_r2scan": 3.55, "gap_in_hse06_ev": 3.75, "gap_in_r2scan_ev": 2.55, "cells_found_to_trap_one_hole_stably_with_nothing_added_in_hse06": "6 of 6", "level_of_that_hole_above_valence_edge_in_hse06_ev": {"mean": 0.84, "standard_deviation": 0.19, "sites": 6}, "cells_found_to_trap_one_electron_stably_with_nothing_added_in_hse06": "0 of 6"}, "run_times": ["a batch of r²SCAN relaxations in our DFT code, 164 runs (105 to 106 atoms): 14 to 1,491 s each on 16 vCPUs (AMD EPYC).", "a batch of r²SCAN single points in our DFT code, 6 runs (105 atoms): 9 to 13 s each on 16 vCPUs (AMD EPYC).", "a batch of HSE06 relaxations in our DFT code, 51 runs (2 to 106 atoms): 22 to 773 s each on 16 vCPUs (AMD EPYC).", "a batch of HSE06 single points in our DFT code, 12 runs (105 to 106 atoms): 29 to 1,557 s each on 16 vCPUs (AMD EPYC)."]}